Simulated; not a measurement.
{"formula": "SrBiGaO4", "space_group": "Cmcm", "property": "Seebeck coefficient against doping and temperature", "of": {"carriers": "holes"}, "method": {"name": "Boltzmann equation at a constant relaxation time, on r²SCAN's bands with spin–orbit coupling", "program": "The DFT code and BoltzTraP2 26.3.1", "known_error": "In our only tests with gaps over 1 eV in r²SCAN, on three oxides and TiCoSb, whose gaps reach 2.2 eV, it fell short of all 14 measured coefficients, typically by a third."}, "notes": ["BoltzTraP2 interpolated the bands from 531 k-points that symmetry leaves distinct, and misses further points near the edges by about 2 meV.", "Each mass is that of one parabolic band with as many holes and the same conductivity or Seebeck coefficient.", "While one sign of carrier conducts, the coefficient depends on how the relaxation time changes with energy, and not on its length. The second set of values has scattering in proportion to the density of states, which in doped crystals missed measurements by more, nearly always falling short, and sometimes had the wrong sign.", "Doping only moves the Fermi level in the static crystal's bands, which is crude at 10²¹ per cm³. Phonon drag and polarons are left out, and whether the crystal can be so doped or so heated isn't calculated.", "The remaining notes are on the crystal's structure and ground state.", "With spin–orbit coupling a gap in r²SCAN is usually too narrow, so it needn't be nearer the real one than the gap without."], "caution": "Some of these results are doubtful; see the notes after them.", "values": {"net_doping_per_cm3": [1e+18, 1e+19, 1e+20, 1e+21], "seebeck_coefficient_microvolt_per_K": {"300 K": [643, 446, 256, 106], "600 K": [742, 544, 348, 161], "900 K": [782, 583, 385, 189]}, "seebeck_coefficient_with_scattering_by_density_of_states_microvolt_per_K": {"300 K": [565, 368, 182, 70], "600 K": [683, 485, 292, 137], "900 K": [748, 550, 354, 174]}, "seebeck_coefficient_by_axis_microvolt_per_K": {"a": {"300 K": [623, 426, 234, 78], "600 K": [707, 509, 312, 127], "900 K": [770, 572, 376, 195]}, "b": {"300 K": [592, 394, 204, 56], "600 K": [674, 476, 279, 93], "900 K": [712, 513, 315, 119]}, "c": {"300 K": [651, 453, 263, 111], "600 K": [749, 551, 354, 165], "900 K": [786, 588, 389, 192]}}, "conductivity_over_relaxation_time_1e18_per_ohm_m_s": {"300 K": [0.034, 0.34, 3.4, 34], "600 K": [0.034, 0.34, 3.4, 33], "900 K": [0.032, 0.32, 3.2, 31]}, "conductivity_over_relaxation_time_by_axis_1e18_per_ohm_m_s": {"a": {"300 K": [0.0035, 0.035, 0.34, 2.7], "600 K": [0.0027, 0.027, 0.27, 2.2], "900 K": [0.0023, 0.023, 0.23, 2.0]}, "b": {"300 K": [0.012, 0.12, 1.1, 6.2], "600 K": [0.0072, 0.072, 0.69, 4.7], "900 K": [0.005, 0.05, 0.48, 3.6]}, "c": {"300 K": [0.086, 0.86, 8.8, 94], "600 K": [0.091, 0.91, 9.2, 92], "900 K": [0.09, 0.9, 9.0, 89]}}, "fermi_level_below_the_valence_band_top_eV": {"300 K": [-0.12, -0.06, 0.0, 0.11], "600 K": [-0.31, -0.19, -0.06, 0.09], "900 K": [-0.51, -0.33, -0.15, 0.05]}, "conductivity_mass_in_electron_masses": {"300 K": [0.83, 0.83, 0.82, 0.82], "600 K": [0.84, 0.84, 0.84, 0.85], "900 K": [0.87, 0.87, 0.87, 0.9]}, "seebeck_mass_in_electron_masses": {"300 K": [3.2, 3.2, 3.3, 3.9], "600 K": [3.4, 3.4, 3.5, 3.4], "900 K": [3.1, 3.1, 3.1, 2.9]}, "highest_power_factor_over_relaxation_time_1e10_W_per_m_K2_s": {"300 K": 39, "600 K": 86, "900 K": 110}, "doping_at_that_power_factor_per_cm3": {"300 K": 9e+20, "600 K": 1e+21, "900 K": 1e+21}, "seebeck_coefficient_at_that_power_factor_microvolt_per_K": {"300 K": 115, "600 K": 161, "900 K": 189}, "gap_of_these_bands_eV": 1.95}, "structure": {"cell": {"a": 6.179, "b": 9.577, "c": 7.538}, "sites": [["Sr", "4a", 0, 0, 0], ["Bi", "4c", 0, 0.3252, 0.25], ["Ga", "4c", 0, 0.6396, 0.25], ["O", "8f", 0, 0.2622, 0.5464], ["O", "8g", 0.2205, 0.4983, 0.25]], "relaxed_in": "r²SCAN", "starting_structure": "a calculated one from the Alexandria database"}, "ground_state": {"method": "r²SCAN", "program": "dft", "energy_above_hull_meV_per_atom": 106, "magnetic_order": "none"}, "notes_on_the_results": {"notes": ["The bands have a gap of 1.95 eV, against a gap of 2.31 eV without spin–orbit coupling.", "Within 0.3 eV of their top, the valence bands have maxima at a point near k = (0.03, 1, 0.46) (one valley). Here k is in the reciprocal axes of the conventional cell. Valleys with a barrier of under 15 meV between them count as one.", "The values without an axis are for grains of all orientations side by side. It can conduct under 5% as well along a and along b as it does at best, so the coefficient there is of little use.", "The highest power factor is sought among the dopings of 10¹⁷ to 10²¹ per cm³ that give the coefficient the carriers' own sign, and leave the Fermi level within 0.5 eV of the gap. At 600 and 900 K it is still rising at one of those limits.", "The remaining notes are on the crystal's structure and ground state.", "Without spin–orbit coupling, a wide gap in r²SCAN of an oxide of Bi is typically within about 10% of the measured edge of absorption."]}, "run_times": {"this_property": ["r²SCAN+SOC single point with band energies, 4 runs (14 atoms, 48 k-points): from 27 s (bands at 40 k-points) to 1.7 min (bands at 254 k-points) on 16 vCPUs (Intel Xeon), summing to 3.8 min.", "BoltzTraP2, band interpolation and Boltzmann transport (14 atoms, 7 bands, 531 irreducible k-points): 15 s on 4 vCPUs (AMD EPYC).", "BoltzTraP2, band interpolation and search for valleys (14 atoms, 7 bands, 531 irreducible k-points): 13 s on 4 vCPUs (AMD EPYC).", "Together these used 63 vCPU-minutes."]}}